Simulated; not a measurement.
{"formula": "Cs2TlIrF6", "space_group": "Fm-3m", "property": "refractive index and optical absorption", "method": {"name": "r²SCAN with spin–orbit coupling, by independent particles, with the shift that would give HSE06's gap without the coupling, and without excitons, local fields or phonons", "program": "dft", "known_error": "In our tests it missed 15 measured gaps of compounds of Tl, Pb or Bi by 0.4 eV on average, mostly too low, and eight refractive indices were 4% too high."}, "notes": ["Each transition is smeared by 0.1 eV, which limits how well an onset is placed.", "If this gap lies between the filled and the empty d levels of Ir, excitations within that shell can absorb light far below it.", "In our tests on five halides of Tl or Pb, HSE06's gap with the coupling was 0.4 to 1.0 eV narrower than the measured one.", "The remaining notes are on the crystal's structure and ground state.", "In our tests on compounds of Rh, Ir, Pd, Pt or Au with oxygen or a halogen, the gap in r²SCAN was typically 30 to 50% narrower than HSE06's, which may itself be too wide.", "With spin–orbit coupling a gap in r²SCAN is usually too narrow, so it needn't be nearer the real one than the gap without."], "structure": {"cell": {"a": 9.285}, "sites": [["Cs", "8c", 0.25, 0.25, 0.25], ["Tl", "4a", 0, 0, 0], ["Ir", "4b", 0.5, 0.5, 0.5], ["F", "24e", 0.2825, 0, 0]], "relaxed_in": "r²SCAN", "starting_structure": "a calculated one from the Alexandria database"}, "values": {"refractive_index_at_long_wavelengths": 1.69, "electronic_permittivity": 2.86, "refractive_index_at_589_nm": 1.72, "abbe_number": 37, "onset_of_direct_absorption_at_1_per_μm_eV": 4.4, "onset_above_band_gap_eV": 0.75, "onset_of_direct_absorption_at_10_per_μm_eV": 6.18, "direct_absorption_at_589_nm_per_μm": 0, "efficiency_of_an_ideal_solar_cell_0.5_μm_thick_by_direct_absorption_percent": 0.2}, "ground_state": {"method": "r²SCAN", "program": "dft", "energy_above_hull_meV_per_atom": 22, "magnetic_order": "none"}, "notes_on_the_results": {"notes": ["Every transition is moved up by 1.49 eV, which without the coupling would make the least direct gap 4.22 eV, as in HSE06. The coupling narrows r²SCAN's least direct gap by 0.54 eV, to 2.19 eV, which the shift makes 3.68 eV. It narrows r²SCAN's band gap by 0.54 eV, and the same change turns the 4.19 eV in HSE06 into 3.65 eV.", "Direct absorption that is under 1 per μm, but can still matter in a thick piece, begins at the least direct gap of 3.68 eV.", "Up to 11 eV, the mean ε₂, smoothed by 0.1 eV, has peaks of 0.41 at 4.6 eV, 4.0 at 6.6 eV and 3.0 at 9.6 eV.", "Without the coupling, by the same functional and shift, absorption would reach 1 per μm at 4.22 eV, which is 0.03 eV above its band gap of 4.19 eV; the index at 589 nm would be 1.71; the Abbe number would be 40.6; a film's efficiency would be 0.0%."]}, "run_times": {"this_property": ["r²SCAN single point (10 atoms, 4×4×4 k-mesh): 8 s on 4 vCPUs (Intel Xeon).", "HSE06 single point with band energies (10 atoms, 4×4×4 k-mesh, bands at 1 k-point): 9 s on 16 vCPUs (AMD EPYC).", "r²SCAN+SOC single point with band energies (10 atoms, 4×4×4 k-mesh, with a search for the band edges over many further k-points): 9 s on 16 vCPUs (AMD EPYC).", "r²SCAN+SOC single point with independent-particle optics (10 atoms, 5×5×5 k-mesh, 30×30×30 k-mesh for the optics, 178 bands): 11 min on 16 vCPUs (AMD EPYC).", "r²SCAN single point with independent-particle optics (10 atoms, 5×5×5 k-mesh, 30×30×30 k-mesh for the optics, 89 bands): 2.0 min on 16 vCPUs (Intel Xeon).", "r²SCAN single point with independent-particle optics (10 atoms, 5×5×5 k-mesh, 89 bands, k·p interpolation between the k-points): 25 s on 4 vCPUs (Intel Xeon).", "Together these used 3.6 vCPU-hours."]}}